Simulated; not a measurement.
{"title": "As (adatom) + Si (top layer) → As (top layer) + Si (adatom), on Si(001)-2×1, strained by +1.5% in its plane, with its path", "sort": "an adatom's exchange into the top layer", "process": "epitaxy on Si from the vapour, or its doping, pretreatment or contamination", "equation": "As (adatom) + Si (top layer) → As (top layer) + Si (adatom)", "surface": "Si(001)-2×1, strained by +1.5% in its plane: rows of dimers, eight to a cell. It is clean. Before the step it holds one adatom, in the lowest place that was found outside the top layer. The displaced atom ends wherever the lowest path that was found leaves it, which needn't be its own lowest place.", "series": [{"series": "an adatom's exchange into the top layer, as the strain changes (dopant: As; crystal: Si; face: (001)-2×1; cover: none)", "what_changes": "the strain", "here": "strained by +1.5% in its plane"}, {"series": "an adatom's exchange into the top layer, as the dopant changes (crystal: Si; face: (001)-2×1; cover: none; strain: strained by +1.5% in its plane)", "what_changes": "the dopant", "here": "As"}], "method": {"slab": "The slab has 7 atomic layers, and was built, before its strain, at the bulk's r²SCAN+rVV10 lattice constants. Its lowest two layers are held, as is the underside's ending of H. The top's reconstruction and cover were chosen, and weren't tested against others. For this record DFT relaxed all but the 64 held atoms of the slab's 145 (Si₁₁₂AsH₃₂), in a periodic cell of 15.61 by 15.61 Å at 90° (2.44 nm²) that is 22.5 Å high.", "dft": "Plane-wave PAW DFT in our DFT code, with a cutoff of 510 eV (around which the plane waves fade out), the single k-point (0.25, 0.25), Gaussian smearing of 0.02 eV and a dipole correction. Structures were converged on r²SCAN+rVV10's own forces, to 0.03 eV/Å unless a doubt says otherwise, by our optimiser, in which a learned potential only chooses the next point. Each energy is then a single point with a search for lower electronic states, magnetic ones included. The values in HSE06-D3(BJ), rev-vdW-DF2 and RPBE are such single points on r²SCAN+rVV10's structures, and not those methods' own minima or saddles. RPBE has no dispersion term, so can put a state that dispersion binds, as it does a large adsorbed molecule, far too high.", "search": "Paths were searched with the potential PET-MAD (PET-MAD-S 1.6, learned from r²SCAN without spin), with D3(BJ) added. It relaxed 32 chains of images to 8 given ends, and found 31 paths, repeats included. 4 of the lowest paths were then tried in DFT. The record gives one that runs downhill from the gas if there is one, and otherwise the lowest, preferring those without side reactions. Each saddle has a negative curvature in DFT, and was followed down on both sides. A lower path, or another reaction altogether, may exist.", "zero_point_terms": "They are harmonic, from the vibrations of 6 atoms at and around the reacting bonds, with all the others held. Each is for r²SCAN+rVV10's own states, and needn't suit a method whose value is between others. ", "warnings": "The optimiser's points go through the program's interface for dynamics, which can warn of a trajectory's energy whenever the search jumps to an unrelated structure. A real change of electronic state at a given structure shows against its single point, and is then listed as a doubt."}, "known_errors": ["This sort of step hasn't been checked against measurements. Where 17 of our saddles' energies from the gas were set against experiments, mostly for small molecules on silicon and metals, r²SCAN+rVV10 was off by 0.38 eV on average (70% of their mean size), and too low in 16. On the same structures the error was 0.30 eV (55%) in rev-vdW-DF2, 0.28 eV (51%) in RPBE.", "In 94 random steps of this kind, a second search with two to four times the tries found a path more than 0.1 eV lower, or one with no barrier, in 6, where barriers averaged 1.0 eV. Six slower ones hadn't ended, and neither search can find a mechanism that wasn't among its routes.", "On our structures, mostly of non-metals, VASP's single points repeated 133 of r²SCAN+rVV10's barriers to 0.008 eV on average (1% of their mean size), and 159 reaction energies to 0.012 eV (1%). A finer k-mesh moved such values by under 0.01 eV on average (under 1%), and by 0.17 eV at most.", "Energies are electronic ones, extrapolated to no smearing, with no zero-point, thermal or entropy terms and no spin–orbit coupling. They hold for this slab and coverage, and the slab's size wasn't varied for this case."], "doubts": ["Some of these results are doubtful; see the notes after them."], "reacting_bonds": {"site_and_mechanism": "the As adatom takes a top Si atom's place, and pushes it out onto the surface"}, "outcome": "7 saddles were found on the path.", "values": [{"quantity": "barrier", "definition": "The energy of saddle 5 less that of the surface before the step. It's the path's largest rise from a minimum to a later saddle.", "eV": {"r²SCAN+rVV10": 1.15, "HSE06-D3(BJ)": 1.17, "rev-vdW-DF2": 1.25, "RPBE": 1.3}, "agreement": "The slab's 3 methods with dispersion span 0.10 eV, or 9% of r²SCAN+rVV10's value.", "zero_point_term_to_add_eV": {"r²SCAN+rVV10": -0.02}}, {"quantity": "reverse barrier", "definition": "The energy of saddle 5 less that of intermediate 8. It's the largest such rise on the way back from the path's end. In HSE06-D3(BJ), rev-vdW-DF2 and RPBE, another of the path's saddles or minima gives a larger value, which is the one given.", "eV": {"r²SCAN+rVV10": 1.52, "HSE06-D3(BJ)": 1.49, "rev-vdW-DF2": 1.55, "RPBE": 1.58}, "agreement": "The slab's 3 methods with dispersion span 0.06 eV, or 4% of r²SCAN+rVV10's value.", "zero_point_term_to_add_eV": {"r²SCAN+rVV10": -0.03}}, {"quantity": "reaction energy", "definition": "The energy of the path's end less that of the surface before the step. It's negative where the step releases energy. The product is the minimum in which this path ends, and may not be the lowest.", "eV": {"r²SCAN+rVV10": -0.35, "HSE06-D3(BJ)": -0.32, "rev-vdW-DF2": -0.3, "RPBE": -0.28}, "agreement": "The slab's 3 methods with dispersion agree on the sign, and span 0.05 eV, or 14% of r²SCAN+rVV10's value. RPBE, without dispersion, has the same sign as r²SCAN+rVV10.", "zero_point_term_to_add_eV": {"r²SCAN+rVV10": 0.01}}], "rate_constants": {"about": "log₁₀ of rates in s⁻¹ over one saddle at one site, by harmonic transition-state theory. Each takes its method's energies, and r²SCAN+rVV10's quantum vibrations of the atoms that the zero-point terms cover, with those under 50 cm⁻¹ raised to that. The spread is that of the methods with dispersion. It isn't the whole error, since tunnelling, other paths, anharmonic motion and the other atoms' entropy are left out. None is given where a barrier is too low for the theory, or from a molecule that the method binds by under 3kT. They haven't been checked against measurements, and aren't rates of growth or etching.", "tables": [{"of": "From the surface before the step over saddle 5.", "rates": [{"celsius": 400, "log10_per_second": {"r²SCAN+rVV10": 4.4, "HSE06-D3(BJ)": 4.3, "rev-vdW-DF2": 3.6, "RPBE": 3.3}, "spread_in_decades": 0.8}, {"celsius": 600, "log10_per_second": {"r²SCAN+rVV10": 6.4, "HSE06-D3(BJ)": 6.3, "rev-vdW-DF2": 5.8, "RPBE": 5.5}, "spread_in_decades": 0.6}, {"celsius": 800, "log10_per_second": {"r²SCAN+rVV10": 7.6, "HSE06-D3(BJ)": 7.5, "rev-vdW-DF2": 7.1, "RPBE": 6.9}, "spread_in_decades": 0.5}, {"celsius": 1000, "log10_per_second": {"r²SCAN+rVV10": 8.5, "HSE06-D3(BJ)": 8.4, "rev-vdW-DF2": 8.1, "RPBE": 7.9}, "spread_in_decades": 0.4}]}, {"of": "Backwards from intermediate 8 over saddle 5. In HSE06-D3(BJ), rev-vdW-DF2 and RPBE another saddle or minimum gives a larger rise, so there the step is probably slower. ", "rates": [{"celsius": 400, "log10_per_second": {"r²SCAN+rVV10": 2.0, "HSE06-D3(BJ)": 2.5, "rev-vdW-DF2": 3.3, "RPBE": 3.1}, "spread_in_decades": 1.3}, {"celsius": 600, "log10_per_second": {"r²SCAN+rVV10": 4.6, "HSE06-D3(BJ)": 5.0, "rev-vdW-DF2": 5.6, "RPBE": 5.5}, "spread_in_decades": 1.0}, {"celsius": 800, "log10_per_second": {"r²SCAN+rVV10": 6.2, "HSE06-D3(BJ)": 6.6, "rev-vdW-DF2": 7.1, "RPBE": 6.9}, "spread_in_decades": 0.9}, {"celsius": 1000, "log10_per_second": {"r²SCAN+rVV10": 7.4, "HSE06-D3(BJ)": 7.6, "rev-vdW-DF2": 8.1, "RPBE": 8.0}, "spread_in_decades": 0.7}]}]}, "notes": ["HSE06-D3(BJ)'s values are less sure, since the program warned of the surface before the step, saddle 1, saddle 2, saddle 3, saddle 4, saddle 5, saddle 6, saddle 7, intermediate 8 and the path's end (dispersion reference change).", "rev-vdW-DF2's values are less sure, since the program warned of saddle 5 (unconfirmed state)."], "states": {"about": "All of these are r²SCAN+rVV10's, unless a key names another method. An atom's number is its place in the cell, and a bonded neighbour is any atom within about 1.3 times the sum of the covalent radii, which at a saddle can be a mere contact. Energies count from the surface before the step, with any arriving gas far away. An imaginary wavenumber is from DFT's curvature along a direction that the optimiser's model gave, so its size is a lower limit. Bader's charges are left out where their basins were doubtful, and on a slab with covalent bonds between like atoms, where their signs can mislead. Löwdin's are on another scale, and are too positive by the electrons that their orbitals miss, as their mean shows. Atoms' moments are Hirshfeld's. A slab's gap and edges are those of the whole thin slab at its k-points, surface states and underside included, so they aren't the material's own. Those points omit Γ, so they can overstate even the slab's gap, and serve only to compare states. The dipole is the whole cell's, and is positive where its positive end is on top.", "in_order": [{"state": "the surface before the step", "is": "a minimum", "energy_eV": 0.0, "bonded_neighbours_Å": {"Si6": "Si5 2.35, Si18 2.40, Si22 2.42, As145 2.40", "As145": "Si22 2.39, Si6 2.40, Si10 2.42"}, "loewdin_charges_e": {"Si6": 0.17, "As145": -0.04, "mean of all atoms": 0.04}, "moments_muB": {"cell": 1.0, "Si5": 0.52, "Si2": 0.11}, "gap_eV": {"r²SCAN+rVV10": 0.39, "HSE06-D3(BJ)": 0.73}, "band_edges_from_the_vacuum_eV": {"r²SCAN+rVV10": {"highest_filled": -5.16, "lowest_empty": -4.77}, "HSE06-D3(BJ)": {"highest_filled": -5.29, "lowest_empty": -4.57}}, "dipole_e_Å": -0.28}, {"state": "the path's start", "is": "a minimum", "energy_eV": 0.0}, {"state": "saddle 1", "is": "a saddle", "energy_eV": 0.05, "imaginary_wavenumber_per_cm": 101, "bonded_neighbours_Å": {"Si6": "Si5 2.36, Si18 2.39, Si22 2.39, As145 2.41", "As145": "Si22 2.39, Si10 2.40, Si6 2.41"}, "loewdin_charges_e": {"Si6": 0.15, "As145": -0.04, "mean of all atoms": 0.04}, "moments_muB": {"cell": 1.0, "Si5": 0.55, "Si14": 0.44, "Si13": -0.41, "Si1": 0.17}, "gap_eV": {"r²SCAN+rVV10": 0.33, "HSE06-D3(BJ)": 0.65}, "dipole_e_Å": -0.23}, {"state": "intermediate 1", "is": "a minimum", "energy_eV": 0.03}, {"state": "saddle 2", "is": "a saddle", "energy_eV": 0.11, "imaginary_wavenumber_per_cm": 241, "bonded_neighbours_Å": {"Si6": "Si5 2.37, Si18 2.41, Si22 2.42, As145 2.42", "As145": "Si22 2.39, Si10 2.39, Si6 2.42"}, "loewdin_charges_e": {"Si6": 0.18, "As145": -0.04, "mean of all atoms": 0.04}, "moments_muB": {"cell": 1.0, "Si14": 0.43, "Si13": -0.39, "Si9": 0.36, "Si5": 0.17}, "gap_eV": {"r²SCAN+rVV10": 0.22, "HSE06-D3(BJ)": 0.48}, "dipole_e_Å": -0.25}, {"state": "intermediate 2", "is": "a minimum", "energy_eV": -0.01}, {"state": "intermediate 3", "is": "a minimum", "energy_eV": -0.01}, {"state": "saddle 3", "is": "a saddle", "energy_eV": 1.06, "imaginary_wavenumber_per_cm": 73, "bonded_neighbours_Å": {"Si6": "As145 2.23, Si5 2.29, Si18 2.41", "As145": "Si6 2.23, Si22 2.40"}, "loewdin_charges_e": {"Si6": 0.28, "As145": -0.06, "mean of all atoms": 0.04}, "moments_muB": {"cell": 1.0, "As145": 0.25, "Si6": 0.18}, "gap_eV": {"r²SCAN+rVV10": 0.37, "HSE06-D3(BJ)": 0.66}, "dipole_e_Å": -0.33, "other_bonds_since_the_reactants": "Si6–Si22 and Si10–As145 parted"}, {"state": "intermediate 4", "is": "a minimum", "energy_eV": 0.8, "other_bonds_since_the_reactants": "Si6–Si17 and Si18–As145 formed, and Si6–Si22 and Si10–As145 parted"}, {"state": "saddle 4", "is": "a saddle", "energy_eV": 1.04, "imaginary_wavenumber_per_cm": 174, "bonded_neighbours_Å": {"Si6": "Si5 2.30, Si18 2.79, Si2 2.90, As145 2.37", "As145": "Si6 2.37, Si22 2.40, Si18 2.43"}, "loewdin_charges_e": {"Si6": 0.1, "As145": -0.09, "mean of all atoms": 0.04}, "moments_muB": {"cell": 1.0, "Si10": 0.44, "Si13": 0.43, "Si9": -0.42, "Si14": -0.39}, "gap_eV": {"r²SCAN+rVV10": 0.22, "HSE06-D3(BJ)": 0.49}, "dipole_e_Å": -0.24, "other_bonds_since_the_reactants": "Si2–Si6 and Si18–As145 formed, and Si6–Si22 and Si10–As145 parted"}, {"state": "intermediate 5", "is": "a minimum", "energy_eV": 1.01, "other_bonds_since_the_reactants": "Si18–As145 formed, and Si6–Si18, Si6–Si22 and Si10–As145 parted"}, {"state": "saddle 5", "is": "a saddle", "energy_eV": 1.15, "imaginary_wavenumber_per_cm": 109, "bonded_neighbours_Å": {"Si6": "Si5 2.30, As145 2.52", "As145": "Si18 2.38, Si22 2.44, Si6 2.52"}, "loewdin_charges_e": {"Si6": 0.09, "As145": -0.07, "mean of all atoms": 0.04}, "moments_muB": {"cell": 1.0, "Si2": 0.51, "Si10": 0.46, "Si9": -0.44, "Si13": 0.42}, "gap_eV": {"r²SCAN+rVV10": 0.2, "HSE06-D3(BJ)": 0.5}, "dipole_e_Å": -0.22, "other_bonds_since_the_reactants": "Si18–As145 formed, and Si6–Si18, Si6–Si22 and Si10–As145 parted"}, {"state": "intermediate 6", "is": "a minimum", "energy_eV": 0.18, "other_bonds_since_the_reactants": "Si1–Si6, Si2–Si6, Si5–As145 and Si18–As145 formed, and Si6–Si18, Si6–Si22, Si6–As145 and Si10–As145 parted"}, {"state": "saddle 6", "is": "a saddle", "energy_eV": 0.19, "imaginary_wavenumber_per_cm": 110, "bonded_neighbours_Å": {"Si6": "Si1 2.29, Si2 2.38, Si5 2.71", "As145": "Si18 2.40, Si22 2.40, Si5 2.46"}, "loewdin_charges_e": {"Si6": 0.15, "As145": -0.1, "mean of all atoms": 0.04}, "moments_muB": {"cell": 1.0, "Si10": 0.42, "Si9": -0.38, "Si13": 0.33, "Si5": 0.31}, "gap_eV": {"r²SCAN+rVV10": 0.21, "HSE06-D3(BJ)": 0.5}, "dipole_e_Å": -0.19, "other_bonds_since_the_reactants": "Si1–Si6, Si2–Si6, Si5–As145 and Si18–As145 formed, and Si6–Si18, Si6–Si22, Si6–As145 and Si10–As145 parted"}, {"state": "intermediate 7", "is": "a minimum", "energy_eV": 0.12, "other_bonds_since_the_reactants": "Si1–Si6, Si2–Si6, Si5–As145 and Si18–As145 formed, and Si6–Si18, Si6–Si22, Si6–As145 and Si10–As145 parted"}, {"state": "saddle 7", "is": "a saddle", "energy_eV": 0.4, "imaginary_wavenumber_per_cm": 159, "bonded_neighbours_Å": {"Si6": "Si1 2.33, Si5 2.36, Si17 2.65", "As145": "Si22 2.41, Si5 2.43, Si18 2.43"}, "loewdin_charges_e": {"Si6": 0.13, "As145": -0.1, "mean of all atoms": 0.04}, "moments_muB": {"cell": 1.0, "Si10": 0.42, "Si9": -0.38, "Si6": 0.3}, "gap_eV": {"r²SCAN+rVV10": 0.18, "HSE06-D3(BJ)": 0.46}, "dipole_e_Å": -0.27, "other_bonds_since_the_reactants": "Si1–Si6, Si5–As145, Si6–Si17 and Si18–As145 formed, and Si6–Si18, Si6–Si22, Si6–As145 and Si10–As145 parted"}, {"state": "intermediate 8", "is": "a minimum", "energy_eV": -0.38, "bonded_neighbours_Å": {"Si6": "Si5 2.35, Si1 2.37, Si17 2.41", "As145": "Si18 2.41, Si22 2.41, Si5 2.45"}, "loewdin_charges_e": {"Si6": -0.02, "As145": -0.11, "mean of all atoms": 0.04}, "moments_muB": {"cell": 1.0, "Si2": 0.55, "Si13": 0.45, "Si9": -0.43, "Si10": 0.43}, "gap_eV": {"r²SCAN+rVV10": 0.47, "HSE06-D3(BJ)": 0.82}, "dipole_e_Å": -0.22, "other_bonds_since_the_reactants": "Si1–Si6, Si5–As145, Si6–Si17 and Si18–As145 formed, and Si6–Si18, Si6–Si22, Si6–As145 and Si10–As145 parted"}, {"state": "the path's end", "is": "a minimum", "energy_eV": -0.35, "bonded_neighbours_Å": {"Si6": "Si5 2.36, Si1 2.37, Si17 2.41", "As145": "Si22 2.41, Si18 2.42, Si5 2.45"}, "loewdin_charges_e": {"Si6": -0.01, "As145": -0.11, "mean of all atoms": 0.04}, "moments_muB": {"cell": 1.0, "Si2": 0.55, "Si13": 0.11}, "gap_eV": {"r²SCAN+rVV10": 0.42, "HSE06-D3(BJ)": 0.75}, "dipole_e_Å": -0.28, "other_bonds_since_the_reactants": "Si1–Si6, Si5–As145, Si6–Si17 and Si18–As145 formed, and Si6–Si18, Si6–Si22, Si6–As145 and Si10–As145 parted"}]}, "structures": {"about": "Positions in Å of the reacting groups and the atoms that hold them, with the vacuum along +z. The slab is periodic in its plane, so two bonded atoms may be printed a cell apart. The minima and saddles are r²SCAN+rVV10's.", "the path's start": "Si1 0.68 0.00 15.01; Si2 2.91 -0.02 14.46; Si5 0.62 3.94 14.74; Si6 2.96 4.06 14.74; Si10 2.84 7.67 14.74; Si17 0.08 1.90 13.71; Si18 3.82 2.04 13.77; Si22 3.89 5.86 13.42; As145 4.08 5.89 15.81", "saddle 1": "Si1 0.95 0.02 14.53; Si2 3.19 0.02 14.94; Si5 0.66 3.98 14.79; Si6 3.02 4.03 14.75; Si10 2.79 7.64 14.76; Si17 0.06 2.01 13.69; Si18 3.80 1.99 13.78; Si22 3.89 5.82 13.42; As145 4.09 5.92 15.81", "saddle 2": "Si1 1.01 0.04 14.44; Si2 3.22 0.04 15.08; Si5 0.60 3.93 14.98; Si6 2.95 4.03 14.73; Si10 2.90 7.64 14.75; Si17 0.07 2.04 13.69; Si18 3.78 1.97 13.79; Si22 3.91 5.83 13.43; As145 4.10 5.86 15.81", "saddle 3": "Si1 0.97 0.00 14.42; Si2 3.19 -0.05 15.14; Si5 0.27 3.84 15.21; Si6 2.52 3.48 14.96; Si10 3.23 7.84 15.11; Si17 0.04 2.02 13.67; Si18 3.70 1.77 13.72; Si22 3.88 6.03 13.71; As145 4.59 4.28 15.20", "saddle 4": "Si1 0.92 0.07 14.39; Si2 3.15 0.20 15.01; Si5 0.40 3.84 15.00; Si6 2.30 2.85 15.83; Si10 3.14 7.76 14.77; Si17 -0.07 2.03 13.69; Si18 3.83 2.03 13.65; Si22 3.85 5.78 13.69; As145 4.30 3.91 15.12", "saddle 5": "Si1 0.83 0.19 14.94; Si2 3.17 0.04 14.75; Si5 0.49 3.85 14.83; Si6 1.79 2.71 16.34; Si10 3.11 7.73 14.77; Si17 0.05 1.96 13.58; Si18 3.85 1.99 13.63; Si22 3.76 5.73 13.71; As145 3.75 3.79 15.18", "saddle 6": "Si1 0.59 0.02 14.75; Si2 3.14 0.21 14.96; Si5 0.95 3.67 15.00; Si6 1.57 1.38 16.31; Si10 3.12 7.75 14.76; Si17 0.11 1.95 13.55; Si18 3.82 2.03 13.61; Si22 3.80 5.79 13.65; As145 3.40 3.89 15.06", "saddle 7": "Si1 0.85 -0.04 14.61; Si2 3.19 0.19 15.20; Si5 0.97 3.78 14.82; Si6 0.85 1.78 16.07; Si10 3.11 7.78 14.76; Si17 0.17 1.93 13.51; Si18 3.79 1.94 13.68; Si22 3.79 5.80 13.66; As145 3.38 3.89 15.07", "the path's end": "Si1 0.86 0.20 14.91; Si2 3.22 0.04 14.75; Si5 0.89 3.74 14.87; Si6 -0.37 1.99 15.83; Si10 2.90 7.78 14.46; Si17 0.04 1.97 13.45; Si18 3.82 2.01 13.64; Si22 3.79 5.75 13.67; As145 3.32 3.87 15.10"}, "notes_on_the_results": {"doubts": ["In at least one state a bare dimer is flat, with opposed spins, where the clean face's are buckled. ", "A lower electronic state turned up at intermediate 2, and was relaxed there. The path itself was followed in a higher one.", "The single point of saddle 1 has a force of 0.15 eV/Å, where the run that made its structure had 0.03.", "The single point of saddle 2 has a force of 0.19 eV/Å, where the run that made its structure had 0.03."]}, "run_times": ["relaxations with the learned potential PET-MAD and D3(BJ), 5 runs (145 atoms): 67 to 230 s each on 8 vCPUs (AMD EPYC, Intel Xeon).", "r²SCAN+rVV10 relaxation in our DFT code, with the learned potential PET-MAD choosing the steps, 6 runs (145 atoms): 258 to 597 s each on 16 vCPUs (AMD EPYC).", "r²SCAN+rVV10 single point in our DFT code, with a search for lower electronic states, 23 runs (145 atoms): 124 to 783 s each on 16 vCPUs (AMD EPYC).", "search for the step's paths with the learned potential PET-MAD and D3(BJ) (145 atoms): 6,159 s on 16 vCPUs (AMD EPYC).", "r²SCAN+rVV10 search for saddles and their ends in our DFT code, with the learned potential PET-MAD choosing the steps (145 atoms): 24,143 s on 16 vCPUs (AMD EPYC).", "rev-vdW-DF2 single point in our DFT code, with a search for lower electronic states (145 atoms): 145 s on 16 vCPUs (AMD EPYC).", "RPBE single point in our DFT code, with a search for lower electronic states (145 atoms): 141 s on 16 vCPUs (AMD EPYC).", "HSE06-D3(BJ) single point in our DFT code, with a search for lower electronic states (145 atoms): 23 s on one H200.", "rev-vdW-DF2 single points on 9 structures in our DFT code, with a search for lower electronic states (145 atoms): 2,560 s on 16 vCPUs (AMD EPYC).", "RPBE single points on 9 structures in our DFT code, with a search for lower electronic states (145 atoms): 2,641 s on 16 vCPUs (AMD EPYC).", "HSE06-D3(BJ) single points on 9 structures in our DFT code, with a search for lower electronic states (145 atoms): 205 s on one H200.", "r²SCAN+rVV10 force constants by finite differences in our DFT code, 10 runs (145 atoms): 804 to 1,791 s each on 16 vCPUs (AMD EPYC, Intel Xeon)."]}